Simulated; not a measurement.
{"formula": "NaPaCl6", "space_group": "R-3", "property": "spin–orbit splittings at the band edges", "method": {"name": "r²SCAN with spin–orbit coupling", "program": "dft", "known_error": "In our tests on 11 semiconductors with no atom heavier than tellurium, r²SCAN's split-off energies were typically 5% under the measured ones (in Carrier and Wei, arXiv:cond-mat/0403409), while its gaps are usually too narrow, and its spin splittings have had only one test against measurement (Sakano et al., arXiv:1205.3005)."}, "notes": ["The bands, and so the gap, were made self-consistent with spin–orbit coupling, with no atom moved.", "The crystal has an inversion, which with time reversal keeps every level twofold, so no band's spins are split.", "Coordinates of k are in the reciprocal axes of the conventional cell.", "The remaining notes are on the crystal's structure and ground state.", "Few compounds of Pa have been made, so a missing competing phase is likelier than usual.", "Where empty 5f levels set the gap, that in r²SCAN+rVV10 can be far narrower than a hybrid functional's, and we haven't tested it against measurement.", "With spin–orbit coupling a gap in r²SCAN+rVV10 is usually too narrow, so it needn't be nearer the real one than the gap without."], "values": {"r²SCAN_gap_without_the_coupling_eV": 2.99, "r²SCAN_gap_with_the_coupling_eV": 2.83, "valence_top_at": "near k = (0.33, 0.33, 0.37)", "conduction_bottom_at": "zone-boundary point k = (0, 0, 1.5)", "valence_spin_splitting_meV": 0, "valence_spin_splitting_coefficient_α_eV_Å": 0, "conduction_spin_splitting_meV": 0, "conduction_spin_splitting_coefficient_α_eV_Å": 0}, "structure": {"cell": {"a": 6.511, "c": 18.308}, "sites": [["Na", "3a", 0, 0, 0], ["Pa", "3b", 0, 0, 0.5], ["Cl", "18f", -0.0156, 0.3121, 0.5805]], "relaxed_in": "r²SCAN+rVV10", "starting_structure": "a guess, made by putting other elements into another crystal's structure, and relaxing or resizing it with learned potentials"}, "ground_state": {"method": "r²SCAN+rVV10", "program": "dft", "energy_above_hull_meV_per_atom": 0, "magnetic_order": "none"}, "notes_on_the_results": {"notes": ["Without the coupling, neither edge is a threefold level that lies clear of the other bands, so no split-off energy is given."]}, "run_times": {"this_property": ["r²SCAN single point, 2 runs (8 atoms): 8 s (50 k-points) and 13 s (200 k-points) on 4 vCPUs (Intel Xeon).", "r²SCAN single point with band energies, 2 runs (8 atoms, 50 k-points): 14 s (bands at 63 k-points) and 14 s (bands at 60 k-points) on 4 vCPUs (Intel Xeon).", "r²SCAN+SOC single point with band energies (8 atoms, 50 k-points, with a search for the band edges over many further k-points): 10 s on 16 vCPUs (Intel Xeon).", "Together these used 5.9 vCPU-minutes."]}}